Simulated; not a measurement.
{"formula": "Rb5F6", "space_group": "C2/m", "property": "Bader charges", "method": {"name": "r²SCAN, with Bader's analysis of the density", "program": "our DFT code", "known_error": "In our tests on over 100 crystals, our DFT code's and VASP's mean charges of an element differed by 0.01 e in the median, and by about 0.3 e at most, in perchlorates, where our DFT code's match a calculation with all the electrons."}, "notes": ["A Bader charge is not an oxidation state: in a salt it's usually smaller, and in an alloy it also counts how the atoms share the space.", "Our own script averages the atoms' charges, and gives any maximum of the density on a bond between two like atoms of a non-metal or metalloid to those atoms.", "Electrons between the atoms, as in an electride, count as an atom's unless the density has a maximum there.", "The remaining notes are on the crystal's structure and ground state.", "r²SCAN can give a metal moments that are too large, or that the real one lacks, and can choose the wrong order."], "caution": "The crystal's structure or ground state is in some doubt; see the notes after the results.", "values": {"mean_charges_e": {"Rb": 0.9, "F": -0.75}, "mean_basin_volumes_Å3": {"Rb": 26.3, "F": 19.0}}, "structure": {"cell": {"a": 6.932, "b": 12.175, "c": 6.753, "beta": 107.32}, "sites": [["Rb", "2a", 0, 0, 0], ["Rb", "4g", 0, 0.3472, 0], ["Rb", "4h", 0, 0.1701, 0.5], ["F", "4i", 0.2269, 0, 0.7514], ["F", "8j", 0.2279, 0.1803, 0.2276]], "relaxed_in": "r²SCAN", "starting_structure": "a calculated one from the Alexandria database"}, "ground_state": {"method": "r²SCAN", "program": "our DFT code", "energy_above_hull_meV_per_atom": 87, "magnetic_order": "ferromagnetic", "kind_of_order_is_decided_in_this_method": false}, "notes_on_the_results": {"notes": ["The basins leave out 10% of the cell, where the density is under 0.001 electrons per bohr³.", "The remaining notes are on the crystal's structure and ground state.", "The magnetic order is undecided, since the lowest states are too close to rank with confidence.", "The crystal's carriers and moments are those of holes in its anions' p bands. A functional without exact exchange spreads such holes too far, and so can a hybrid on the same symmetric structure. A real crystal would probably trap them, on single anions or in bonds between two, and not be a magnetic metal."]}, "run_times": {"this_property": ["Our DFT code, r²SCAN single point with Bader charges (11 atoms, 320 k-points, spin-polarised): 69 s on 16 vCPUs (Intel Xeon)."]}}